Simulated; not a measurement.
{"material": "amorphous HfSiO₄", "defect": "Ge in place of Si", "method": "These results are calculated by density functional theory, in the hybrid HSE06 unless a key names another functional. The film is modelled by 6 periodic cells, with no surface, which were chosen from 8 for a low energy, a wide gap and few dangling bonds. First the learned potential PET-MAD-S 1.6 quenched them from the melt at about 70 K/ps, with springs to keep hot anions from pairing. r²SCAN then aged each by keeping whichever of over 100 local disturbances lowered it, and r²SCAN+rVV10 relaxed it to zero stress. Plain r²SCAN then relaxed its atoms once more. Each site is a random Si atom of a cell. The film only relaxes about the defect, and isn't melted or annealed with it, so an impurity that was there during growth may be bonded otherwise. Our plane-wave PAW DFT code relaxed each charge at fixed volume and spin, first in r²SCAN (500 eV) from distorted starts and from the neighbouring charges' structures, and then in HSE06 (450 eV) from the best of those, at Γ. Spin–orbit coupling and zero-point motion are left out. Charged cells have Kumagai and Oba's correction, and vertical levels that of Gake et al., both in our own code, with the film's dielectric constants from perturbation theory in r²SCAN, at Γ in one to three of its cells.", "known_error": "In our tests, mostly on vacancies, H and main-group guests in oxides and nitrides, a site's thermodynamic level in HSE06 moved by 0.05 eV in VASP at the same structures (root mean square), by 0.2 in a cell four times as large, and by 0.2 with 60% more starts, which moved a mean of six sites by 0.1. Most hardly moved, and a few by 1 eV or more. Those starts moved HSE06's vertical levels by 0.4 eV, and formation energies in both HSE06 and r²SCAN by 0.2, apart from two sites in Si₃N₄. Where we compared them, HSE06's gaps of such cells lay from about 1.5 eV under measured ones (SiO₂ and AlN) to about 1 over (Nb₂O₅), so whether a level near an edge is in a real film's gap isn't settled.", "check_against_measurements": "In HSE06, eleven vertical levels in amorphous oxides were 0.9 eV from measured absorption, photoemission and detrapping energies (root mean square), which misses our bar of 0.6, though an absorption also has the attraction that these leave out. The error in a change was 1.2 eV, against 2.1 for predicting none. HSE06's thermodynamic levels in two silicate glasses failed against redox potentials in melts: under 80% of pairs were in order, and changes were worse than predicting none. A melt compensates each charge and these cells don't, and the errors follow the defect's charge, by about 1 eV for each unit.", "definitions": "A level is the Fermi level at which two relaxed charges are equal in energy, whatever barrier lies between them. A vertical level keeps the atoms of its first charge, and has no attraction between electron and hole. Each method's edges are its own highest filled and lowest empty levels of the same cell with nothing added. They can be tail states, and they and the film's own traps can lie on the miscoordinated atoms that a fast quench leaves. U is the level at which a charge gains an electron less that at which it loses one. It is given only at sites where every carrier is on or beside the defect, and the spin on the Ge changes in both steps with no bond between anions made or broken, so its mean needn't be the difference of the mean levels. A carrier counts as spread if under about half of it lies in a sphere of 15 atoms' volume. So small a cell can't hold a shallow, hydrogen-like state. A state with no unpaired electron is spin-restricted. Each method has its own state of each charge, which is the lowest that it found, except that one with a spread carrier has to be 0.7 eV lower to count, and one with a carrier trapped elsewhere 0.5 eV. Charges that weren't tried can be lower, as the film itself can trap further carriers. A bond is any contact within 0.45 Å of the covalent radii's sum that no third atom bridges at over 80°. Formation energies have the Fermi level at the method's own valence edge, and exchange atoms with Ge and Si. They leave out what the glass itself gained, where undoing the defect shows a gain. If the Ge held all the change, its formal valence would be the charge plus 4. An atom's spin or share is that in its Voronoi cell.", "charges_tried": ["+1", "0", "−1", "−2"], "site": "3 of 6", "place_angstrom": [4.0, 0.22, 10.91], "bonds_of_the_Si_that_was_there_in_r2scan": "O at 1.60, O at 1.61, O at 1.61, O at 1.63 Å", "the_host_cells_atoms_by_number_of_bonds_in_r2scan": {"Hf": {"5": 3, "6": 9, "7": 6}, "O": {"2": 35, "3": 35, "4": 2}, "Si": {"4": 18}}, "structure_before_relaxing_made_from_the_r2scan_host": {"lattice_angstrom": [[11.518, -0.113, 0.34], [-0.113, 11.461, 0.199], [0.34, 0.199, 11.289]], "positions_angstrom": {"Hf1": [7.66, 9.2, 2.18], "Hf2": [6.88, 6.23, 3.73], "Hf3": [9.66, 10.24, 7.6], "Hf4": [7.88, 3.55, 4.8], "Hf5": [10.28, 5.76, 9.98], "Hf6": [1.87, 8.16, 2.47], "Hf7": [10.61, 1.58, 5.61], "Hf8": [9.3, 8.92, 10.45], "Hf9": [7.27, 6.75, 11.38], "Hf10": [7.3, 0.22, 5.04], "Hf11": [2.53, 3.62, 5.85], "Hf12": [1.2, 1.51, 1.29], "Hf13": [2.42, 6.29, 8.42], "Hf14": [11.29, 7.45, 7.28], "Hf15": [5.84, 5.38, 6.86], "Hf16": [1.48, 0.86, 7.5], "Hf17": [9.59, 0.59, 2.69], "Hf18": [4.98, 1.98, 6.75], "O19": [6.54, 9.59, 6.0], "O20": [5.34, 0.03, 6.17], "O21": [5.98, 5.49, 8.83], "O22": [7.21, 1.67, 10.68], "O23": [5.86, 9.75, 2.57], "O24": [10.62, 7.07, 11.47], "O25": [10.53, 7.1, 2.91], "O26": [0.44, 6.56, 8.76], "O27": [6.72, 6.99, 5.91], "O28": [11.37, 9.42, 6.47], "O29": [9.76, 3.47, 5.84], "O30": [6.53, 2.09, 5.36], "O31": [7.47, 4.14, 2.76], "O32": [2.27, 10.68, 8.38], "O33": [4.5, 3.94, 6.6], "O34": [4.78, 9.69, 8.24], "O35": [9.92, 5.5, 7.9], "O36": [4.1, 11.14, 3.84], "O37": [10.92, 6.75, 5.5], "O38": [9.6, 9.0, 1.24], "O39": [0.94, 3.48, 1.36], "O40": [8.79, 10.44, 9.35], "O41": [4.07, 6.64, 6.83], "O42": [8.59, 7.06, 9.86], "O43": [3.47, 5.2, 9.66], "O44": [3.64, 10.18, 10.57], "O45": [4.86, 0.98, 9.79], "O46": [3.94, 9.11, 5.83], "O47": [4.98, 6.28, 3.23], "O48": [0.95, 9.36, 3.75], "O49": [2.9, 8.11, 9.14], "O50": [2.88, 7.24, 4.4], "O51": [5.47, 6.03, 11.29], "O52": [6.28, 4.71, 4.91], "O53": [9.72, 2.86, 8.24], "O54": [4.51, 0.02, 1.01], "O55": [0.67, 8.42, 0.95], "O56": [7.76, 8.18, 4.07], "O57": [0.88, 2.35, 5.79], "O58": [3.36, 9.27, 2.07], "O59": [7.47, 6.99, 1.95], "O60": [11.11, 0.34, 1.5], "O61": [1.78, 7.71, 6.72], "O62": [3.01, 4.6, 4.2], "O63": [3.63, 1.87, 4.95], "O64": [3.06, 2.02, 7.4], "O65": [8.87, 5.54, 4.36], "O66": [5.37, 3.51, 10.48], "O67": [1.83, 4.95, 7.04], "O68": [8.08, 4.77, 0.2], "O69": [8.18, 10.69, 3.71], "O70": [2.5, 6.3, 2.16], "O71": [0.56, 1.94, 8.87], "O72": [9.82, 1.42, 10.4], "O73": [8.67, 0.18, 6.36], "O74": [10.49, 8.63, 8.75], "O75": [10.81, 3.91, 10.33], "O76": [2.63, 1.03, 11.13], "O77": [8.84, 8.62, 6.59], "O78": [10.95, 2.26, 3.45], "O79": [10.83, 11.32, 4.65], "O80": [7.52, 8.84, 11.43], "O81": [8.19, 11.25, 1.25], "O82": [11.07, 0.33, 7.19], "O83": [8.67, 1.66, 4.22], "O84": [1.79, 11.28, 5.4], "O85": [9.98, 4.26, 1.9], "O86": [8.54, 2.22, 1.32], "O87": [6.26, 2.34, 8.23], "O88": [11.47, 4.84, 3.86], "O89": [7.74, 4.32, 6.9], "O90": [2.12, 1.01, 2.9], "Si91": [3.19, 7.68, 5.93], "Si92": [7.57, 8.34, 5.68], "Si93": [10.4, 6.05, 4.17], "Si94": [11.27, 3.71, 2.73], "Si95": [9.3, 4.13, 7.3], "Si96": [10.69, 7.78, 1.45], "Si97": [8.47, 3.89, 1.51], "Si98": [5.95, 2.17, 9.79], "Si99": [3.33, 9.64, 9.08], "Si100": [4.42, 10.41, 2.42], "Si101": [5.05, 9.92, 6.68], "Si102": [5.02, 5.05, 10.07], "Si103": [3.41, 5.94, 3.43], "Si104": [0.46, 10.37, 4.87], "Si105": [8.57, 1.3, 11.39], "Si106": [2.99, 0.63, 4.18], "Si107": [10.66, 2.5, 9.55], "Ge108": [4.0, 0.22, 10.91]}}, "gap_in_hse06_ev": 6.04, "gap_in_r2scan_ev": 4.88, "levels": [{"charges": "+1/0", "above_valence_edge_in_hse06_ev": 0.75, "below_conduction_edge_in_hse06_ev": 5.29, "above_valence_edge_in_r2scan_ev": -0.01, "notes_on_hse06": ["Here a carrier lies mainly on the film's atoms beyond the defect's first neighbours at charge +1, in a trap that the film has anyway or that the defect made."]}, {"charges": "0/−1", "above_valence_edge_in_hse06_ev": 5.41, "below_conduction_edge_in_hse06_ev": 0.63, "above_valence_edge_in_r2scan_ev": 4.41}, {"charges": "−1/−2", "above_valence_edge_in_hse06_ev": 3.06, "below_conduction_edge_in_hse06_ev": 2.98, "above_valence_edge_in_r2scan_ev": 2.24}, {"charges": "0/−2", "above_valence_edge_in_hse06_ev": 4.23, "below_conduction_edge_in_hse06_ev": 1.8, "above_valence_edge_in_r2scan_ev": 3.32}], "vertical_levels": [{"from_charge": "−1", "to_charge": "0", "above_valence_edge_in_hse06_ev": 1.61, "below_conduction_edge_in_hse06_ev": 4.42}, {"from_charge": "−1", "to_charge": "−2", "above_valence_edge_in_hse06_ev": 5.16, "below_conduction_edge_in_hse06_ev": 0.88}, {"from_charge": "−2", "to_charge": "−1", "above_valence_edge_in_hse06_ev": 1.6, "below_conduction_edge_in_hse06_ev": 4.43}], "u_by_charge_in_hse06_ev": {"−1": -2.35}, "states_in_hse06": [{"charge": "+1", "unpaired_electrons": 1, "carriers": "some trapped elsewhere in the film", "lowest_of_the_charges_tried_at_fermi_levels": "below 0.75 eV", "formation_energy_in_r2scan_ev": 3.95, "correction_included_in_hse06_ev": 0.24, "bonds_of_the_added_Ge": "O at 1.71, O at 1.72, O at 1.74, O at 1.74 Å", "atoms_with_most_spin": [{"atom": "O67", "spin": 0.89, "from_the_added_atom_angstrom": 6.5, "bonds": "Hf at 2.10, Hf at 2.17 Å"}], "other_minima": [{"uncorrected_energy_over_this_in_hse06_ev": 0.34, "unpaired_electrons": 1}, {"uncorrected_energy_over_this_in_hse06_ev": 1.06, "unpaired_electrons": 1, "carriers": "on or beside the defect"}], "unpaired_electrons_tried_in_either_method": [1], "starts": {"HSE06": 3, "r²SCAN": 9}, "largest_force_ev_per_angstrom": 0.024, "relaxed_positions_of_atoms_that_moved_over_0.15_angstrom": {"Hf11": [2.64, 3.45, 5.67], "O45": [4.92, 1.05, 9.61], "O54": [4.64, 0.15, 1.08], "O58": [3.32, 9.4, 2.0], "O76": [2.59, 1.18, 11.08], "O87": [6.34, 2.5, 8.23]}}, {"charge": "0", "unpaired_electrons": 0, "lowest_of_the_charges_tried_at_fermi_levels": "above 0.75 eV and below 4.23 eV", "formation_energy_in_r2scan_ev": 3.94, "bonds_of_the_added_Ge": "O at 1.71, O at 1.72, O at 1.73, O at 1.75 Å", "unpaired_electrons_tried_in_either_method": [0], "starts": {"HSE06": 1, "r²SCAN": 10}, "largest_force_ev_per_angstrom": 0.015, "relaxed_positions_of_atoms_that_moved_over_0.15_angstrom": {"O45": [4.9, 1.01, 9.63], "O54": [4.63, 0.13, 1.07], "O58": [3.31, 9.42, 2.04]}}, {"charge": "−1", "unpaired_electrons": 1, "carriers": "on or beside the defect", "formation_energy_in_r2scan_ev": 8.35, "correction_included_in_hse06_ev": 0.03, "bonds_of_the_added_Ge": "O at 1.75, O at 1.76, O at 1.80, O at 2.27 Å", "atoms_with_most_spin": [{"atom": "Ge108", "spin": 0.39}, {"atom": "O76", "spin": 0.21, "from_the_added_atom_angstrom": 2.3, "bonds": "Hf at 2.05, Hf at 2.07, Ge at 2.27 Å"}, {"atom": "O54", "spin": 0.13, "from_the_added_atom_angstrom": 1.8, "bonds": "Si at 1.61, Ge at 1.80 Å"}], "unpaired_electrons_tried_in_either_method": [1], "starts": {"HSE06": 1, "r²SCAN": 14}, "largest_force_ev_per_angstrom": 0.022, "relaxed_positions_of_atoms_that_moved_over_0.15_angstrom": {"Hf3": [9.85, 10.31, 7.63], "Hf12": [1.28, 1.41, 0.96], "Hf16": [1.52, 0.97, 8.26], "O23": [5.85, 9.58, 2.59], "O24": [10.59, 7.13, 11.33], "O25": [10.42, 6.96, 2.78], "O29": [9.67, 3.3, 6.2], "O35": [9.89, 5.77, 7.67], "O36": [4.28, 11.28, 3.79], "O37": [11.03, 6.8, 5.34], "O39": [0.86, 3.3, 1.34], "O40": [9.04, 10.53, 9.42], "O44": [3.68, 10.02, 10.6], "O45": [4.71, 1.08, 9.73], "O48": [0.73, 9.27, 3.6], "O53": [9.34, 3.67, 8.85], "O54": [4.83, 0.01, 0.96], "O57": [0.88, 2.57, 5.38], "O58": [3.26, 9.52, 2.11], "O65": [8.95, 5.45, 4.45], "O70": [2.64, 6.39, 2.1], "O71": [0.21, 2.48, 8.53], "O72": [9.79, 1.66, 10.48], "O75": [10.94, 4.14, 10.65], "O76": [1.92, 1.12, 10.28], "O78": [10.77, 2.29, 3.52], "O82": [11.33, 0.37, 7.29], "O84": [1.83, 11.21, 5.0], "O86": [8.4, 2.25, 1.4], "O89": [7.67, 4.46, 6.88], "O90": [2.34, 1.1, 2.6], "Si95": [9.18, 4.35, 7.38], "Si106": [3.04, 0.68, 3.99], "Si107": [10.52, 2.88, 9.73], "Ge108": [3.87, 0.2, 11.01]}}, {"charge": "−2", "unpaired_electrons": 0, "carriers": "on or beside the defect", "lowest_of_the_charges_tried_at_fermi_levels": "above 4.23 eV", "formation_energy_in_r2scan_ev": 10.59, "correction_included_in_hse06_ev": 0.41, "bonds_of_the_added_Ge": "O at 1.80, O at 1.81, O at 1.81, Hf at 2.81 Å", "other_minima": [{"uncorrected_energy_over_this_in_hse06_ev": 0.34, "unpaired_electrons": 0}], "unpaired_electrons_tried_in_either_method": [0, 2], "starts": {"HSE06": 2, "r²SCAN": 30}, "largest_force_ev_per_angstrom": 0.037, "relaxed_positions_of_atoms_that_moved_over_0.15_angstrom": {"Hf7": [10.83, 1.63, 6.08], "Hf12": [1.23, 1.33, 0.93], "Hf16": [1.46, 0.96, 8.33], "Hf17": [9.57, 0.61, 2.89], "Hf18": [4.85, 1.91, 6.9], "O21": [5.85, 5.46, 8.76], "O23": [5.92, 9.58, 2.73], "O25": [10.43, 6.97, 2.8], "O29": [9.55, 3.26, 6.23], "O30": [6.58, 2.09, 5.72], "O32": [2.36, 10.69, 8.65], "O35": [9.9, 5.71, 7.71], "O36": [4.3, 11.27, 3.89], "O39": [0.79, 3.16, 1.57], "O44": [3.85, 9.96, 10.7], "O45": [4.61, 1.09, 9.91], "O48": [0.68, 9.38, 3.57], "O53": [9.12, 3.67, 8.88], "O54": [4.89, -0.05, 1.06], "O57": [0.92, 2.55, 5.32], "O58": [3.34, 9.46, 2.24], "O60": [11.14, 0.32, 1.75], "O64": [2.86, 2.01, 7.47], "O69": [8.27, 10.6, 3.83], "O71": [-0.22, 2.45, 7.94], "O72": [9.74, 1.54, 10.34], "O75": [11.01, 3.97, 10.43], "O76": [1.3, 1.47, 10.19], "O78": [10.39, 2.4, 3.7], "O79": [10.82, 11.46, 4.83], "O82": [11.4, 0.13, 7.4], "O83": [8.03, 1.62, 3.89], "O84": [1.86, 11.17, 5.09], "O87": [6.12, 2.31, 8.36], "O89": [7.61, 4.53, 6.85], "O90": [2.32, 1.06, 2.65], "Si94": [11.13, 3.58, 2.84], "Si95": [9.08, 4.33, 7.4], "Si98": [5.83, 2.13, 9.93], "Si99": [3.42, 9.57, 9.21], "Si100": [4.59, 10.44, 2.51], "Si106": [3.03, 0.67, 4.04], "Si107": [10.4, 2.78, 9.53], "Ge108": [3.8, 0.14, 11.23]}}]}